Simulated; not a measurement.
{"formula": "MgSiP2", "space_group": "I-42d", "property": "point defect", "of": {"defect": "Al on Mg's site"}, "method": {"name": "r²SCAN supercell at one k-point, searched from several starting structures in PBEsol, corrected for its size, and set against HSE06's band edges", "program": "VASP 6.6.1, with our DFT code for the band edges and the permittivity, and pydefect 0.10.1 for the correction", "known_error": "Twenty donors' levels were 0.15 eV from measured ones on average, but the seven deeper than 0.1 eV were 0.4 off and the worst 1.4; formation energies were 0.5 eV off for Schottky and Frenkel pairs, nearly all in halides, and a like calculation of neutral oxygen vacancies was 0.8 eV off."}, "notes": ["Charges from +1 to −1 were calculated, in a supercell of 48 atoms whose images lie 10.4 Å apart. There, at one mean-value k-point, away from Γ, VASP relaxed seven defect structures with PBEsol, and then, with r²SCAN, the best at each charge that the defect held. A relaxation stops, often at its first step in the second functional, once it is predicted to gain under 4 meV more in the first or 8 meV in the second, and that gain is counted. One that runs out of steps may have up to 50 meV left. The size correction (after Kumagai and Oba) uses a static permittivity of 10.0 to 10.4 by axis.", "A DX centre isn't ruled out, since the search has missed that deep state of charge −1 in other such donors. Only the nearest neighbours are listed, so longer bonds may be left out.", "The remaining notes are on the crystal's structure and ground state.", "The gap in r²SCAN is typically 20 to 30% too narrow, by our tests."], "caution": "Some of these results are doubtful; see the notes after them.", "structure": {"cell": {"a": 5.722, "c": 10.192}, "sites": [["Mg", "4a", 0, 0, 0], ["Si", "4b", 0, 0, 0.5], ["P", "8d", 0.2927, 0.25, 0.125]], "relaxed_in": "r²SCAN", "starting_structure": "a calculated one from the Open Quantum Materials Database"}, "values": {"host_band_gap_eV": 2.0, "stable_charges": [1, 0], "further_charges_may_be_stable": true, "transition_levels": [{"charges": "+1/0", "above_valence_band_eV": 1.95, "below_conduction_band_eV": 0.05, "kind": "shallow donor"}], "formation_energy_with_fermi_level_at_valence_band_top_eV": {"+1": -0.96, "0": 0.99}, "formation_energy_with_fermi_level_in_mid_gap_eV": 0.04, "growth_for_these_energies": {"favours_the_defect": "most", "chemical_potentials_from_elements_at_0_K_eV": {"Al": -1.13, "Mg": -1.38}, "in_equilibrium_with": ["solid SiP from the Materials Project", "solid AlP from the Materials Project"]}}, "ground_state": {"method": "r²SCAN", "program": "our DFT code", "energy_above_hull_meV_per_atom": 0, "magnetic_order": "none"}, "notes_on_the_results": {"notes": ["Aligned by the mean electrostatic potential, HSE06's valence-band top lies 0.31 eV below r²SCAN's, and its conduction-band bottom 0.06 eV above r²SCAN's, whose gap is 1.62 eV with the supercell's settings. Unless it is said below, a deep level stays put while those edges move, so its depth changes by that edge's shift.", "The level (+1/0) is shallow: no deeper state of its electron was found by a search that began in PBEsol, and a hydrogen-like model with a calculated band mass of 0.35 free-electron masses binds it by roughly 0.047 eV.", "At a charge of +1, it has 4 P at 2.44 Å, where Mg had 4 P at 2.54 Å.", "With the Fermi level at the valence-band top, the formation energy is 3.72 eV at a charge of −1. By these runs that charge is never stable, and in a larger cell the defect may not keep it.", "With the Fermi level less than 0.96 eV above the valence-band top its energy is below zero, so it would form until it had pushed the Fermi level back."]}, "run_times": {"this_property": ["Our DFT code, r²SCAN single point (8 atoms, 75 k-points): 5 s on 4 vCPUs (AMD EPYC).", "Our DFT code, HSE06 single point with band energies (8 atoms, 75 k-points, bands at 4 k-points): 31 s on 16 vCPUs (AMD EPYC).", "Our DFT code, r²SCAN single point with band energies (8 atoms, 5×5×5 k-mesh, bands at 4 k-points): 7 s on 4 vCPUs (AMD EPYC).", "Our DFT code, r²SCAN DFPT Γ-point phonons, permittivity and Born charges with their ground state (8 atoms, 5×5×5 k-mesh, 5×5×5 k-mesh for the density and further k-points of its own for the field's response): 1.8 min on 4 vCPUs (Intel Xeon).", "pydefect, finite-size charge corrections, 7 runs: 2 s each on 4 vCPUs (AMD EPYC), summing to 14 s.", "Its runs, timed or not, include those on the perfect crystal, and any on an element, but not those behind its hull of competing phases."]}}